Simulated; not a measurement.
{"formula": "Mg17Al11Si", "space_group": "Cm", "property": "orbital make-up of the electronic states", "method": {"name": "r²SCAN, with Löwdin's projections of the states", "program": "our DFT code", "known_error": "In our tests on 61 crystals, our DFT code and VASP agreed within 0.05 eV on a centre and 1 point on a share nine times in ten, but another choice of orbitals often changes a share by 10 to 60% of itself, and typically moves a centre by 0.1 eV, or by 0.3 for an early metal's d and 0.7 for a metal's p."}, "notes": ["Our DFT code projects the states on free atoms' orbitals, made orthogonal by Löwdin's method, and our own script averages over energy, so counts and shares are approximate.", "A shell's centre is the mean energy of the middle 80% of its filled states, over all its element's atoms, and its marks are the means around their 10% and 90% points. Its count includes its share of the bonds, so a formally empty shell has one too.", "Energies are from the Fermi level, and states are counted down to −17 eV. A shell may have gaps between its marks, so its centre is a mean and needn't be a level. Weight in a distant band can pull a mark far out, and the centre too.", "Densities of states are of both spins, and are converged to about 5%, except beside narrow peaks and in dips. Those at the Fermi level are averaged over about 0.1 eV, so beside a steep edge they take in its tail."], "caution": "Some of these results are doubtful; see the notes after them.", "values": {"filled_shells": {"Al 3p": {"electrons_per_atom": 3.0, "centre_eV": -3.3, "lower_mark_eV": -6.7, "upper_mark_eV": -0.9}, "Si 3p": {"electrons_per_atom": 3.5, "centre_eV": -3.58, "lower_mark_eV": -6.5, "upper_mark_eV": -1.1}}, "states_at_the_fermi_level_per_eV_per_atom": 0.32, "mean_states_per_eV_per_atom_in_ranges_from_the_fermi_level": {"−1.5 to 0 eV": 0.33, "−0.3 to 0 eV": 0.32, "0 to 0.3 eV": 0.38, "0 to 1.5 eV": 0.42}, "shares_at_the_fermi_level_percent": {"Al 3p": 36, "Si 3p": 3, "the rest": 61}, "states_at_the_fermi_level_per_eV_per_atom_of_its_element": {"Al 3p": 0.3, "Si 3p": 0.3}}, "structure": {"cell": {"a": 10.453, "b": 14.781, "c": 9.015, "beta": 125.31}, "sites": [["Mg", "2a", 0, 0, 0], ["Mg", "2a", 0.001, 0, 0.6575], ["Mg", "2a", 0.3149, 0, 0.7123], ["Mg", "2a", 0.3436, 0, 0.3443], ["Mg", "2a", 0.6053, 0, 0.2851], ["Mg", "4b", 0.0145, 0.3016, 0.3158], ["Mg", "4b", 0.0384, 0.3556, 0.998], ["Mg", "4b", 0.1968, 0.1984, 0.6822], ["Mg", "4b", 0.3262, 0.3269, 0.9998], ["Mg", "4b", 0.3416, 0.3431, 0.3958], ["Mg", "4b", 0.4452, 0.1574, 0.6035], ["Al", "2a", 0.6371, 0, 0.8303], ["Al", "4b", 0.0883, 0.092, 0.3632], ["Al", "4b", 0.1819, 0.1832, 0.185], ["Al", "4b", 0.2259, 0.4077, 0.6355], ["Al", "4b", 0.2762, 0.0907, 0.0003], ["Al", "4b", 0.4966, 0.3169, 0.813], ["Si", "2a", 0.8172, 0, 0.1846]], "relaxed_in": "r²SCAN", "starting_structure": "a calculated one from the Materials Project"}, "ground_state": {"method": "r²SCAN", "program": "our DFT code", "energy_above_hull_meV_per_atom": 28, "magnetic_order": "none"}, "notes_on_the_results": {"notes": ["Within 1.5 eV of the Fermi level the density of states, per eV and atom and averaged over about 0.1 eV, is highest (0.48) at +0.40 eV. Within 1.5 eV of the Fermi level it is lowest (0.22) at −0.70 eV.", "The rest of the states lies in shells that aren't named, such as most elements' outer s, or in no orbital, as between the atoms. At the Fermi level it is so large that the named shells are a poor description. Most metals' empty p shells aren't projected on, so their neighbours' counts and shares take in part of that weight."]}, "run_times": {"this_property": ["Our DFT code, r²SCAN single point with density of states (29 atoms, 5×5×5 k-mesh, 9×9×9 k-mesh for the density of states): 3.6 min on 16 vCPUs (AMD EPYC)."]}}